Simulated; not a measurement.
{"formula": "Mn4Co2GeSi", "space_group": "P-4m2", "property": "magnetic moments under pressure", "method": {"name": "r²SCAN, from cells of slightly less and more volume with the shape and atoms relaxed, at 0 K", "program": "dft", "known_error": "In our tests of r²SCAN on three strongly magnetic metals, the net moment's fall with pressure was within 12% of the measured one in two of them, but three times too small in YFe₂, and in 29 crystals whose d ln m/d ln V was 1 or more, another meta-GGA found no magnetic order in half, and typically differed by a factor of two in the rest."}, "notes": ["r²SCAN can give V, Cr or Mn moments that are too large, or that the real metal lacks, and may then make it far too soft. In one test, on ten metals in which a third or more of the atoms were of those elements and had at least 1 μB, three bulk moduli were 24 to 43% below the measured ones, and the rest within 18%.", "The remaining notes are on the crystal's structure and ground state.", "r²SCAN puts the magnetic metals Cr, Fe and Co too low in energy beside many of their compounds, so one that has been made can seem unstable, most of all where that element is among its competing phases.", "r²SCAN can give a metal moments that are too large, or that the real one lacks, and can choose the wrong order.", "r²SCAN's large moments on Mn made several metals' volumes over 5% too large in our tests."], "caution": "The crystal's structure or ground state is in some doubt; see the notes after the results.", "values": {"log_moment_slope_with_log_volume": 1.39, "hydrostatic_bulk_modulus_GPa": 136}, "structure": {"cell": {"a": 3.757, "c": 6.814}, "sites": [["Mn", "1a", 0, 0, 0], ["Mn", "1c", 0.5, 0.5, 0.5], ["Mn", "2g", 0, 0.5, 0.2553], ["Co", "2g", 0, 0.5, 0.7429], ["Ge", "1b", 0.5, 0.5, 0], ["Si", "1d", 0, 0, 0.5]], "relaxed_in": "r²SCAN", "starting_structure": "a calculated one from the Open Quantum Materials Database"}, "ground_state": {"method": "r²SCAN", "program": "dft", "energy_above_hull_meV_per_atom": 106, "magnetic_order": "ferrimagnetic"}, "notes_on_the_results": {"notes": ["With 2% less and more volume (steps of 0.02 in ln V), and the shape and atoms relaxed, in the same magnetic order, the pressure changes by +2.85 and −2.57 GPa, which is a bulk modulus of 136 GPa. Each 1% of volume changes a by 0.33% and c by 0.34%.", "The integral of the spin density's size, which is 1.88 μB per atom, changes by −2.82% when squeezed and by +2.74% when stretched, so d ln m/d ln V is 1.39. The net moment changes by −0.005 and +0.006 μB per formula unit.", "The remaining notes are on the crystal's structure and ground state.", "The crystal's relaxation moved far from the starting structure."]}, "run_times": {"this_property": ["r²SCAN relaxation in a fixed cell, 7 runs (8 atoms, 968 k-points, spin-polarised): from 14 s (3 steps) to 27 s (2 steps) on 16 vCPUs, summing to 2.6 min."]}}